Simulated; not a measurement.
{"formula": "Th2PON", "space_group": "P3m1", "property": "refractive index and optical absorption", "method": {"name": "r²SCAN by independent particles, moved to HSE06's gap, without excitons, local fields, phonons or spin–orbit coupling", "program": "dft", "known_error": "In our tests on 54 crystals with direct gaps over 1.2 eV, it missed the refractive index measured below the gap by 3% on average, while Abbe numbers were about a quarter too high, and absorption near the edge was often only half the measured."}, "notes": ["The onsets share the error of HSE06's gap. In our tests on 150 semiconductors to which it gave 1 to 4 eV, HSE06 missed the measured gap by 0.3 eV on average, and was up to about 1 eV too narrow in ionic ones.", "The remaining notes are on the crystal's structure and ground state.", "The gap in r²SCAN is typically 20 to 30% too narrow, by our tests."], "caution": "Some of these results are doubtful; see the notes after them.", "values": {"refractive_index_at_long_wavelengths": 2.84, "electronic_permittivity": 8.04, "refractive_index_at_589_nm": 3.17, "refractive_index_at_589_nm_by_polarisation": {"across c": 3.16, "along c": 3.18}, "birefringence_at_long_wavelengths": 0.053, "birefringence_at_589_nm": 0.025, "abbe_number": null, "onset_of_direct_absorption_at_1_per_μm_eV": 2.41, "onset_above_band_gap_eV": 0.42, "onset_of_direct_absorption_at_10_per_μm_eV": 2.69, "direct_absorption_at_589_nm_per_μm": 0, "efficiency_of_an_ideal_solar_cell_0.5_μm_thick_by_direct_absorption_percent": 12.4}, "structure": {"cell": {"a": 4.034, "c": 6.865}, "sites": [["Th", "1a", 0, 0, 0], ["Th", "1b", "1/3", "2/3", 0.4452], ["P", "1c", "2/3", "1/3", 0.714], ["O", "1a", 0, 0, 0.3533], ["N", "1b", "1/3", "2/3", 0.1027]], "relaxed_in": "r²SCAN", "starting_structure": "a calculated one from the Materials Project"}, "ground_state": {"method": "r²SCAN", "program": "dft", "energy_above_hull_meV_per_atom": 0, "magnetic_order": "none"}, "notes_on_the_results": {"notes": ["Every transition is moved up by 0.43 eV, which makes the least direct gap 2.18 eV, as in HSE06. The band gap in HSE06 is 1.99 eV, and without phonons nothing is absorbed between the two.", "The transition across r²SCAN's least direct gap, at Γ, is weak: its Kane energy 2|p|²/m is 0.10 eV, as a mean over polarisations (0.15 across c and 0.00 along c). That is summed over the 2 transitions within about 0.03 eV of the lowest. The first transition at that point whose mean Kane energy is 1 eV or more lies 1.46 eV higher.", "The polarisations' onsets lie close together: their spread, from where one reaches 1 per μm to where all do, is 0.08 eV.", "Up to 9 eV, the mean ε₂, smoothed by 0.1 eV, has peaks of 12 at 3.8 eV and 9.4 at 4.9 eV.", "The mean index rises by 0.4985 from 656 to 486 nm, for an Abbe number of 4.4, which doesn't count, since the crystal absorbs at or near those wavelengths.", "Sunlight (AM1.5G) offers 14.8 mA/cm² above the band gap of 1.99 eV, of which a film 500 nm thick on a mirror, with no reflection at its front, absorbs 8.0 by direct transitions. With only the radiative loss of a perfect absorber with that gap, a film's efficiency would be 12.4%.", "Spin–orbit coupling, which is left out, narrows the least direct gap by 0.06 eV, and may move the onsets by as much."]}, "run_times": {"this_property": ["HSE06 single point with band energies (5 atoms, 144 k-points, bands at 2 k-points): 10 s on 16 vCPUs (AMD EPYC).", "r²SCAN single point with independent-particle optics (5 atoms, 196 k-points, 64 bands, k·p interpolation between the k-points): 14 s on 4 vCPUs (AMD EPYC).", "r²SCAN single point with independent-particle optics (5 atoms, 196 k-points, 1 k-point for the optics, 33 empty bands): 6 s on 4 vCPUs (AMD EPYC).", "Together these used 4.0 vCPU-minutes."]}}